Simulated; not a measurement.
{"formula": "Cu2MnSiS4", "space_group": "I-42m", "property": "band gap and magnetic moments under pressure", "method": {"name": "r²SCAN, from cells of slightly less and more volume with the shape and atoms relaxed, at 0 K", "program": "dft", "known_error": "In our tests of r²SCAN on nine mostly stiff crystals without moments, the gap's dE/d ln V was on average 1.0 eV from the measured one and its dE/dP 7 meV per GPa, though a soft crystal's error per GPa can be many times that, and those tests say nothing of a magnet's slopes."}, "notes": ["The remaining notes are on the crystal's structure and ground state.", "r²SCAN can choose the wrong magnetic order, or give one to a crystal that really has none."], "caution": "Some of these results are doubtful; see the notes after them.", "structure": {"cell": {"a": 5.349, "c": 10.263}, "sites": [["Cu", "4d", 0, 0.5, 0.25], ["Mn", "2a", 0, 0, 0], ["Si", "2b", 0, 0, 0.5], ["S", "8i", 0.2277, 0.2277, 0.3753]], "relaxed_in": "r²SCAN", "starting_structure": "a calculated one from the Alexandria database"}, "values": {"gap_slope_with_pressure_meV_per_GPa": -8.7, "gap_slope_with_log_volume_eV": 0.72, "least_direct_gap_slope_with_log_volume_eV": null, "log_moment_slope_with_log_volume": 0.08, "hydrostatic_bulk_modulus_GPa": 82.7}, "ground_state": {"method": "r²SCAN", "program": "dft", "energy_above_hull_meV_per_atom": 0, "band_gap_eV": 1.65, "magnetic_order": "antiferromagnetic"}, "notes_on_the_results": {"notes": ["With 2% less and more volume (steps of 0.02 in ln V), and the shape and atoms relaxed, in the same magnetic order, the pressure changes by +1.73 and −1.58 GPa, which is a bulk modulus of 82.7 GPa. Each 1% of volume changes a by 0.30% and c by 0.40%.", "The r²SCAN gap changes by −16 meV when squeezed and by +13 meV when stretched, so dE/d ln V is 0.72 eV and dE/dP is −8.7 meV per GPa.", "The least direct gap changes by +12 meV when squeezed and by −22 meV when stretched. Those make no single slope. The squeezed side alone gives a dE/d ln V of −0.62 eV and the stretched side −1.08, and neither counts as a result.", "The integral of the spin density's size, which is 0.62 μB per atom, changes by −0.17% when squeezed and by +0.15% when stretched, so d ln m/d ln V is 0.08.", "A slope of under 1 eV in the volume is within the method's error, so even its sign is unsure.", "The remaining notes are on the crystal's structure and ground state.", "Without a U, the gap in r²SCAN of a compound with moments on an open d shell can be several times too narrow."]}, "run_times": {"this_property": ["r²SCAN relaxation in a fixed cell, 7 runs (16 atoms, 144 k-points, spin-polarised): from 28 s (1 step) to 50 s (5 steps) on 16 vCPUs (AMD EPYC), summing to 4.2 min.", "r²SCAN single point with band energies, 3 runs (16 atoms, 144 k-points, spin-polarised): from 27 s to 30 s (both of those: bands at 40 k-points) on 16 vCPUs (AMD EPYC), summing to 84 s.", "Together these used 90 vCPU-minutes."]}}